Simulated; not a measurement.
{"formula": "TiSnSb", "space_group": "Fddd", "property": "optical response and colour of a metal", "method": {"name": "r²SCAN", "program": "dft", "known_error": "In our tests on 21 metals, its reflectance near 633 nm missed the measured one by 4 percentage points in the median, but by 19 to 28 in copper, TiN and AuAl₂, and in an earlier test by 38 in VN."}, "notes": ["The spectrum is that of independent particles, without local fields or spin–orbit coupling. The free electrons' damping isn't calculated, but taken as 0.1 eV. The transitions between bands are smeared by 0.1 eV, and their lifetimes, which would smooth peaks and dips, are left out.", "A reflectance is a flat surface's at normal incidence, and the colour is that of its mirror reflection in daylight. They and ε are means over polarisations. The film is free-standing and has that mean ε, and the sunlight is AM1.5G. The sphere is far smaller than the wavelength, and a value for a range is a mean over photon energy. The dip is the lowest clear local minimum from 390 to 750 nm, and its place is only rough.", "The lowest plasmon is taken as the first energy at which ε₁ rises through zero with an ε₂ under 2, or under 5 if that zero is sharp. The strongest peak of energy loss can lie far higher. Over 8 eV ε₁ often grazes zero, so the plasmon can be many eV wide, and another zero could have counted. Its energy hasn't been tested against measurement.", "The remaining notes are on the crystal's structure and ground state.", "r²SCAN puts grey tin, the reference for Sn, about 0.1 eV per atom too far below white tin, the metal (against the real difference in Mehl et al., arXiv:2010.07168). So a metal's formation energy can be about 0.1 eV too high for each Sn atom, as our fit to measured intermetallics also finds, with a wide scatter. That changes its energy above the hull only where elemental Sn is a competing phase."], "structure": {"origin_choice": 2, "cell": {"a": 5.473, "b": 9.809, "c": 19.508}, "sites": [["Ti", "16g", 0.125, 0.125, 0.2514], ["Sn", "16f", 0.125, 0.2917, 0.125], ["Sb", "16g", 0.125, 0.125, 0.548]], "relaxed_in": "r²SCAN", "starting_structure": "a measured one from the Crystallography Open Database"}, "values": {"unscreened_plasma_energy_of_free_electrons_eV": 3.27, "least_unscreened_plasma_energy_over_polarisations_eV": 2.78, "polarisation_of_plasmon_and_onset": "along b", "lowest_plasmon_eV": 16.42, "interband_onset_eV": null, "reflectance_percent": {"450 nm": 51, "550 nm": 54, "633 nm": 53, "650 nm": 53}, "permittivity_at_633_nm": {"ε1": 6.5, "ε2": 24}, "dip_in_reflectance": {"wavelength_nm": 470, "reflectance_percent": 51}, "interband_ε2": {"0.5 eV": 62, "0.75 eV": 46, "1 eV": 34, "1.25 eV": 29, "1.5 eV": 29, "2 eV": 25, "3 eV": 22, "5 eV": 11}, "colour_CIELAB": {"L*": 78, "a*": 0, "b*": 2, "C*": 2}, "sunlight_absorbed_by_an_opaque_piece_percent": 43, "daylight_through_a_10_nm_film_percent": 19, "width_of_hyperbolic_range_eV": 0.0, "absorption_of_a_small_sphere_in_water_um2_per_um3": {"400 to 700 nm": 10, "700 to 1350 nm": 4.4}, "mean_interband_ε2_from_800_to_2500_nm": 38}, "ground_state": {"method": "r²SCAN", "program": "dft", "energy_above_hull_meV_per_atom": 49, "magnetic_order": "none"}, "notes_on_the_results": {"notes": ["The free electrons' plasma energy is 3.27 eV (3.5 along a, 3.5 along b and 2.8 along c). The plasmon is given for light polarised along b, where the crystal conducts best. That polarisation's ε₁ first rises through zero at 0.54 eV, but with an ε₂ of 68 that is too damped to count as a plasmon. The lowest zero that is sharp, or has little loss, is the plasmon at 16.42 eV.", "For light polarised along b, the ε₂ of the transitions between bands is already over 1 at 0.3 eV, the lowest energy that is looked at, so no onset is given. A clear window, in which it stays under 1 just above the plasmon, is looked for only where the plasmon lies under 5 eV.", "At 633 nm, depending on the polarisation, it reflects 49% along a, 59% along b and 52% along c, a contrast of 9 points by the unrounded values.", "The absorption of a small sphere of it in water has no strong, clear peak between 0.5 and 5 eV, but rises to 39 μm² per μm³ by 5 eV. The sphere's plasmon needs ε₁ near −3.5 and a small ε₂.", "From 0.78 eV to 1.26 eV, ε₁ is negative for one polarisation and positive for another, and that is the widest of several such stretches. But to count as hyperbolic it has to be larger in size than ε₂ in both, and no such range is 0.05 eV wide. Within that stretch it comes nearest at 0.85 eV, where ε is −5.1 + 45i along a, −1.0 + 49i along b and 3.4 + 29i along c."]}, "run_times": {"this_property": ["r²SCAN single point with independent-particle optics (12 atoms, 320 k-points, 95 empty bands): 49 min on 4 vCPUs (AMD EPYC)."]}}